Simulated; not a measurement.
{"formula": "Mg2Ta2VO8", "space_group": "C2/c", "property": "lattice thermal conductivity", "of": {"temperature_K": 600}, "method": {"name": "the phonons' Boltzmann equation with three-phonon, four-phonon and isotope scattering but none by spins, and wave-like tunnelling between branches, on forces from r²SCAN+U", "program": "The DFT code, phono3py 4.13 and FourPhonon 1.3, with our own scripts for the force constants", "known_error": "In our test of r²SCAN near 300 K on 44 crystals that are bonded in three dimensions, it lay typically 13% above single crystals' measured values and 50% above polycrystals', and one in ten was off by a factor of 2. None of those was a metal or a magnet, or held hydrogen."}, "notes": ["Ta and V are ordered here on sites with like surroundings, over which a real sample may mix them at random. The conductivity is the ordered model's. Scattering by disorder is left out, so the disordered alloy's may be several times lower, above all where it mixes unlike masses.", "The conductivity is a mean over directions, for the perfect lattice as it is at 0 K, whether or not that survives to this temperature.", "The force constants were fitted to the forces in 70 randomly displaced supercells, with Born charges found by perturbation theory with PBEsol+U, on the crystal as relaxed in that, with a U of 2.4 eV on V.", "The forces are those of the antiferromagnetic state that was calculated, at 0 K. Heat that the spins carry is left out, and so is their scattering of phonons. That scattering would lower the lattice's part, above all where the spins are disordered. In our test at 300 K, MnF₂, MnO and MnTe, and NiO and Fe₂O₃ with a U, came out at 0.7 to 1.4 times their measured conductivities, but Cr₂O₃ at 3.4 times.", "The strongest bonds set the cubic forces' share, which says little of a loosely held atom.", "The carriers' medians are weighted by the heat that each mode carries, and that of the free path needn't be the product of the other two. These medians follow whichever modes still carry the heat, so more scattering can raise them.", "Branches are counted from the lowest at each wavevector.", "The phonons' mesh has 210 wavevectors, and a listed mode's share of the heat is that of all its equivalent wavevectors together. The modes nearest Γ also stand for the longer waves that the mesh misses, so their shares, and those of the lowest frequencies, depend on the mesh.", "Tunnelling between branches is in the conductivity, and is left out of the shares of the heat and of the medians.", "The heat capacity and the diffusivity too are the vibrations' alone.", "Wavevectors q are in the reciprocal axes of the conventional cell.", "The values leave out spin–orbit coupling.", "The remaining notes are on the crystal's structure and ground state.", "In our tests on oxides, the gap in r²SCAN with a U missed measured ones by 0.5 eV on average, and was about as often too wide as too narrow.", "r²SCAN+U can choose the wrong magnetic order, or give one to a crystal that really has none."], "caution": "The crystal's structure or ground state is in some doubt; see the notes after the results.", "structure": {"cell": {"a": 19.019, "b": 5.955, "c": 5.157, "beta": 89.65}, "sites": [["Mg", "8f", 0.2279, 0.1419, 0.2462], ["Ta", "8f", 0.1167, 0.3355, 0.7472], ["V", "4e", 0, 0.1418, 0.25], ["O", "8f", 0.0602, 0.1257, 0.5942], ["O", "8f", 0.0717, 0.3897, 0.083], ["O", "8f", 0.1869, 0.397, 0.4563], ["O", "8f", 0.1914, 0.146, 0.8834]], "relaxed_in": "r²SCAN+U (U = 1 eV on V)", "starting_structure": "a calculated one from the Materials Project"}, "values": {"conductivity_W_per_m_K": 3.1, "conductivity_by_axis_W_per_m_K": {"a": 2.6, "b": 3.0, "c": 3.6}, "isotopically_pure_conductivity_W_per_m_K": 3.1, "conductivity_in_100_nm_grains_W_per_m_K": 2.5, "conductivity_by_axis_within_one_100_nm_grain_W_per_m_K": {"a": 1.9, "b": 2.5, "c": 3.0}, "frequency_below_which_heat_is_carried_in_100_nm_grains_cm-1": {"50%": 67, "90%": 361}, "percent_of_heat_by_the_lowest_three_branches_in_100_nm_grains": 63, "lattice_thermal_diffusivity_mm2_per_s": 0.9, "isochoric_heat_capacity_MJ_per_m3_K": 3.39, "heat_carriers": {"median_free_path_nm": 20, "median_speed_km_per_s": 2.8, "median_lifetime_ps": 6.8, "percent_of_heat_capacity_that_carries_half_the_heat": 0.49}, "frequency_below_which_heat_is_carried_cm-1": {"50%": 57, "90%": 292}, "percent_of_heat_by_frequency_cm-1": {"0 to 50": 44, "50 to 100": 33, "100 to 150": 5, "150 to 200": 4, "200 to 250": 3, "250 to 300": 2, "300 to 350": 2, "350 to 400": 1, "400 to 450": 2, "over 450": 5}, "percent_of_heat_by_branch": {"1": 29, "2": 25, "3": 17, "4": 2, "5": 3, "6": 2, "7 to 78": 21}, "modes_that_carry_the_most_heat": [{"branch": 3, "at": "q = (1/3, 0, 0)", "equivalent_wavevectors": 2, "frequency_cm-1": 34, "speed_km_per_s": 5.8, "lifetime_ps": 32, "percent_of_heat": 6.1}, {"branch": 1, "at": "q = (0, 0, 1/7)", "equivalent_wavevectors": 2, "frequency_cm-1": 26, "speed_km_per_s": 2.9, "lifetime_ps": 35, "percent_of_heat": 3.3}, {"branch": 1, "at": "q = (1/3, 0, 0)", "equivalent_wavevectors": 2, "frequency_cm-1": 17, "speed_km_per_s": 3.1, "lifetime_ps": 55, "percent_of_heat": 3.1}, {"branch": 2, "at": "q = (1/3, 1/5, 0)", "equivalent_wavevectors": 4, "frequency_cm-1": 41, "speed_km_per_s": 3.0, "lifetime_ps": 15, "percent_of_heat": 3.0}, {"branch": 2, "at": "q = (0, 0, 1/7)", "equivalent_wavevectors": 2, "frequency_cm-1": 31, "speed_km_per_s": 3.1, "lifetime_ps": 25, "percent_of_heat": 2.8}, {"branch": 3, "at": "q = (0, 1/5, 0)", "equivalent_wavevectors": 2, "frequency_cm-1": 65, "speed_km_per_s": 5.0, "lifetime_ps": 7.2, "percent_of_heat": 2.5}, {"branch": 1, "at": "q = (1/3, 0, 1/7)", "equivalent_wavevectors": 2, "frequency_cm-1": 33, "speed_km_per_s": 2.9, "lifetime_ps": 32, "percent_of_heat": 2.5}, {"branch": 2, "at": "q = (0, 1/5, 0)", "equivalent_wavevectors": 2, "frequency_cm-1": 38, "speed_km_per_s": 3.0, "lifetime_ps": 19, "percent_of_heat": 2.4}], "heat_capacity_weighted_anharmonic_linewidth_percent_of_frequency": 3.5, "cubic_forces_at_classical_thermal_displacements_percent_of_harmonic": 22, "four_phonon_percent_of_heat_carrying_phonons_scattering": 9, "tunnelling_percent_of_conductivity": 24}, "ground_state": {"method": "r²SCAN+U", "program": "dft", "energy_above_hull_meV_per_atom": 12, "magnetic_order": "antiferromagnetic"}, "notes_on_the_results": {"notes": ["The conductivity would be 8% higher without four-phonon scattering, and unchanged in the relaxation-time approximation.", "Our own correction for the longest sound waves, which phono3py's mesh samples poorly, gives 12% of the conductivity.", "The grains' walls are taken to scatter every phonon. The conductivity in grains includes 0.72 W/(m K) of tunnelling, which was calculated again with the walls' scattering added to the modes' widths. The values by axis within one grain include tunnelling.", "Tunnelling isn't calculated again for the mean values without four-phonon scattering and with one isotope of each element, but is held at 0.72 W/(m K).", "By the fitted force constants, the lowest optical mode at Γ is 81 cm⁻¹, moving the atoms mostly along c, with 84% of its kinetic energy on Ta and 12% on O; and the lowest mode of the waves that double the cell, at the zone-boundary point q = (1, 0, 0), is 46 cm⁻¹, moving the atoms mostly along c, with 68% of its kinetic energy on Ta, 17% on O and 13% on V. A mode can be low because its atoms are heavy, so these shares needn't show which atom is held most loosely.", "A separate calculation of its harmonic spectrum, by frozen waves, found no imaginary mode at its own wavevectors.", "The remaining notes are on the crystal's structure and ground state.", "The lowest calculated mixture of competing phases rests on the fitted energy of V, with which that metal's compounds are usually off by 0.1 eV for each of its atoms, and seldom by over 0.3. Alloys and other metal-rich compounds of V are left out in r²SCAN+U, and one of them might lower the mixture."]}, "run_times": {"this_property": ["Drawing of randomly displaced supercells: 3 s on 4 vCPUs (AMD EPYC).", "r²SCAN+U single point, 74 runs (spin-polarised): from 37 s (78 atoms, 8 k-points) to 5.6 min (130 atoms, 12 k-points) on 16 vCPUs (Intel Xeon), summing to 2.5 h.", "PBEsol+U single point (26 atoms, 36 k-points, spin-polarised): 27 s on 4 vCPUs (AMD EPYC).", "PBEsol+U single point (26 atoms, 128 k-points, spin-polarised): 26 s on 16 vCPUs (AMD EPYC).", "PBEsol+U relaxation (26 atoms, 36 k-points, spin-polarised, 6 steps): 19 s on 16 vCPUs (AMD EPYC).", "PBEsol+U single point with band energies, 2 runs (26 atoms, 128 k-points, spin-polarised): 37 s (bands at 45 k-points) and 40 s (bands at 61 k-points) on 16 vCPUs (AMD EPYC).", "PBEsol+U DFPT permittivity and Born charges with their ground state (26 atoms, 48 k-points, further k-points of its own for the field's response, spin-polarised): 71 s on 16 vCPUs (Intel Xeon).", "phono3py and FourPhonon, phonon Boltzmann transport with three-phonon scattering and randomly sampled four-phonon processes, after a fit of force constants to given forces (26 atoms, 210 three-phonon q-points): 7.2 min on 16 vCPUs (Intel Xeon).", "Together these used 43 vCPU-hours."]}}